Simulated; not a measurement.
{"formula": "Sr2ZnS3", "space_group": "Pnma", "property": "band gap's change with temperature", "method": {"name": "the non-adiabatic theory of Allen, Heine and Cardona, with r²SCAN's electrons and harmonic phonons from displaced atoms in a supercell, and a learned potential's thermal expansion", "program": "VASP 6.6.1, with our DFT code for the Born charges, the electronic permittivity and the expansion's effect on the gap; UPET 0.3.1 for the learned potentials; phonopy 4.13.0 to test the phonons; and our own scripts for the force constants, the longest polar waves, Fröhlich's estimate and the expansion", "known_error": "In our tests on tetrahedral group IV, III–V and II–VI semiconductors, 12 slopes near 300 K were typically 12% off measurement, mostly too gentle, and 15 zero-point shifts 40% off (most against the values in Miglio et al., arXiv:2011.12765), mostly too large in size, but other crystals may err far more: in LiH the method missed nearly all of the gap's measured fall from 0 to 300 K."}, "notes": ["Each shift, and each change of the cell, is from the static crystal, whose atoms are at rest. A band edge's shift is positive upward in energy. The edges' wave vectors are the ground state's, and a real or warm crystal may order its valleys otherwise. Excitons, spin–orbit coupling and the phonons' anharmonicity are left out.", "The thermal expansion is by the quasi-harmonic approximation to first order, in the learned potential PET-OMAD, on a structure that the potential relaxed and DFT didn't. Its strains are put on the cell that is given, and DFT gives their effect on the gap.", "Such potentials' expansions are typically 10 to 20% off measurement, and sometimes far more, and they often err on which axis expands more.", "The phonons were calculated in one supercell, of 96 atoms and with one wave vector for its electrons, and interpolated to a mesh of 10×18×6, with a correction for longer polar waves.", "A broadening of the levels by 20 meV leaves the polar phonons' part of the slope unsure by about 20%, and usually too steep.", "Fröhlich's binding, αħω, is what the field of the polar phonons alone would give a carrier at its band edge, and is only for comparison. Its mass is the square of the mean of √m over directions and over the edge's bands, a polar phonon's energy from the edge.", "The gap at 300 K is the ground state's gap plus the shift, so it has that gap's error.", "The remaining notes are on the crystal's structure and ground state.", "The gap in r²SCAN is typically 20 to 30% too narrow, by our tests."], "values": {"slope_at_300_K_meV_per_K": -0.46, "zero_point_shift_meV": -153, "shift_at_300_K_meV": -232, "change_from_0_to_300_K_meV": -79, "band_gap_at_300_K_in_r²SCAN_eV": 2.56, "by_vibrations_at_a_fixed_lattice": {"slope_at_300_K_meV_per_K": -0.51, "zero_point_shift_meV": -160, "shift_at_300_K_meV": -254}, "by_thermal_expansion": {"slope_at_300_K_meV_per_K": 0.05, "zero_point_shift_meV": 7, "shift_at_300_K_meV": 21}, "valence_edge_at_a_fixed_lattice": {"at": "Γ", "slope_at_300_K_meV_per_K": 0.32, "zero_point_shift_meV": 94, "shift_at_300_K_meV": 153}, "conduction_edge_at_a_fixed_lattice": {"at": "Γ", "slope_at_300_K_meV_per_K": -0.19, "zero_point_shift_meV": -66, "shift_at_300_K_meV": -101}, "frohlich_coupling": {"hole": 2.7, "electron": 1.8}, "frohlich_binding_meV": {"hole": 92, "electron": 60}, "frohlich_mass_m_e": {"hole": 1.2, "electron": 0.5}, "mean_electronic_permittivity": 4.9, "mean_static_permittivity": 12.0, "mean_polar_phonon_meV": 34, "mean_phonon_meV": 21, "rms_displacement_along_one_axis_pm": {"S": {"0 K": 5.3, "300 K": 9.5}, "Zn": {"0 K": 4.6, "300 K": 9.9}, "Sr": {"0 K": 4.4, "300 K": 10.0}}, "volume_change_in_a_learned_potential_percent": {"0 K": 0.62, "300 K": 1.73}, "axes_change_at_300_K_in_a_learned_potential_percent": {"a": 0.56, "b": 0.65, "c": 0.52}}, "structure": {"cell": {"a": 8.481, "b": 4.072, "c": 16.438}, "sites": [["Sr", "4c", 0.0804, 0.25, 0.2149], ["Sr", "4c", 0.2424, 0.25, 0.9579], ["Zn", "4c", 0.128, 0.25, 0.6338], ["S", "4c", 0.0061, 0.25, 0.4006], ["S", "4c", 0.1812, 0.25, 0.7737], ["S", "4c", 0.3737, 0.25, 0.5719]], "relaxed_in": "r²SCAN", "starting_structure": "a calculated one from the Materials Project"}, "ground_state": {"method": "r²SCAN", "program": "our DFT code", "energy_above_hull_meV_per_atom": 36, "band_gap_eV": 2.8, "magnetic_order": "none"}, "notes_on_the_results": {"notes": ["A second learned potential, PET-MAD, gives its own expansion, likewise of a structure that it relaxed, which moves the gap by +8 meV at 0 K and +26 meV at 300 K, with a slope of +0.067 meV/K.", "Halving that mesh moves the shifts at 0 and 300 K by 22 and 16 meV, and the slope by 0.03 meV/K.", "In VASP's runs for the vibrations, the gap between the wave vectors of the ground state's edges is 2.80 eV before any shift."]}, "run_times": {"this_property": ["Our DFT code, r²SCAN single point (24 atoms, 30 k-points): 20 s on 4 vCPUs (AMD EPYC).", "Our DFT code, r²SCAN single point, 7 runs (24 atoms, 80 k-points): 9 to 13 s each on 16 vCPUs (AMD EPYC), summing to 80 s.", "Our DFT code, r²SCAN DFPT permittivity and Born charges with their ground state (24 atoms, 30 k-points, further k-points of its own for the field's response): 67 s on 16 vCPUs (AMD EPYC).", "The learned potential PET-OMAD, relaxation, and quasi-harmonic phonons in supercells (24-atom unit cell): 8.1 min on 4 vCPUs (AMD EPYC).", "Our DFT code, r²SCAN single point with band energies, 7 runs (24 atoms, 16 k-points, bands at 44 k-points): 13 to 15 s each on 16 vCPUs (AMD EPYC), summing to 98 s.", "The learned potential PET-MAD, relaxation, and quasi-harmonic phonons in supercells (24-atom unit cell): 7.7 min on 4 vCPUs (AMD EPYC)."]}}